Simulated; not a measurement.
{"step": "CH3O* → HCHO* + H*", "face": "NiAl(100)", "about": "Part of a network of reactions for the thermal atomic layer deposition of NiAl on itself. The slab was cut from the crystal at rev-vdW-DF2's lattice (a = 2.881 Å), and is 8.6 Å thick, with its lowest 57% of atoms held and Al outermost. In rev-vdW-DF2 its surface energy is 26% above that of the lowest face that was tried, (110), at chemical potentials midway between those of the film's equilibria with its two neighbouring solids. In rev-vdW-DF2's tests of this slab with Cl, CO and an adatom, a finer k-mesh than the energies' moved an energy of adsorption by up to 0.02 eV (1.4%), a wider cell (where the site was the same) by 0.007 eV (0.4%), and more held layers by 0.03 eV (1.9%), where the percentages are of those energies' mean size.", "method": "Plane-wave PAW DFT in our DFT code. rev-vdW-DF2 made the structures and vibrations, from starts that learned potentials proposed, and r²SCAN+rVV10, optB88-vdW and RPBE are single points on those structures. optB88-vdW is close kin to rev-vdW-DF2, so their agreement shows little, and RPBE has no dispersion, so it binds large fragments too weakly. A star marks what is adsorbed. Each fragment is alone in its cell on a clean face, where a film that grows is crowded and rough. Energies are electronic, with no zero-point energy unless they say so. The slab is Al48Ni36, with its lowest 48 atoms held, in a cell of 1.00 nm² by 25 Å, with a dipole correction. Its k-mesh is 2×2 shifted for structures and 3×3 shifted for energies, which are extrapolated from a Gaussian smearing of 0.2 eV. Each energy had a search for lower electronic states. rev-vdW-DF2's also tested for a magnet, and the other methods have spin only where it found one. Wavenumbers are with the slab held still, so by the reduced mass the stretch of a bond to one of its atoms is too low, by up to about half where that atom is much the lighter. Reactants and products are each at their lowest found, and apart, from runs that aren't among those timed here. Atoms count as bonded within 1.22 times the sum of their covalent radii plus 0.1 Å, and hollows of different stacking aren't told apart.", "search": "The learned potential PET-MAD began 18 scans and 40 guesses with the bonds half made, and refined the lowest, which it also tried at 24 other places. Another learned potential climbed from 32 copies of the lowest tops. DFT tried 4 of the lowest paths, and a lower one may exist. Moves between sites and conformers are taken to be faster than the step. One calculator jumped between all these structures, which is the likely cause of any warning on its trajectory's energy.", "known_errors": ["Against 15 barriers of small molecules on Ru, Rh, Ir and NiAl, derived from measurements (three are those of functionals that match molecular beams, one of them RPBE), the mean absolute error was 0.41 eV (46% of the mean size) in rev-vdW-DF2, 0.50 (55%) in r²SCAN+rVV10, 0.35 (39%) in optB88-vdW and 0.16 (18%) in RPBE. On average rev-vdW-DF2 put the 7 from the gas 0.56 eV (77%) too low, the 5 splittings on the surface 0.29 eV (31%) too low and the 3 recombinations 0.28 eV (22%) too high. In rev-vdW-DF2, 29 differences between them of over 0.2 eV (0.87 on average) were 58% off, and 86% had the right sign. So rev-vdW-DF2 missed our pass mark (0.2 eV and 25%, with differences under 50% off and 85% right in sign). RPBE met it. Trends between faces are barely tested. No measured case had a halogen, a precursor or a large ligand, or was on Mo or a silicide.", "A random 162 steps were searched again on PET-MAD alone, about three times as hard and from another seed. In rev-vdW-DF2 its top was over 0.1 eV lower (about 14% of a typical barrier) in 24, and that much higher in 11. Only 10 of the lower ones were converged saddles that lead to the products, and those were at most 0.5 eV lower.", "As a test of the program alone, VASP made r²SCAN+rVV10 single points on the same structures for 1099 steps of smaller fragments without spin. Its barriers differed from our DFT code's by a mean 0.004 eV (0.6% of their mean size), and by at most 0.03."], "outcome": "The top is a saddle that was converged on DFT's forces, with a negative curvature along its mode. DFT relaxations from its two sides gave the structures before and after it. Those could stop at 0.05 eV/Å, so either may be a shelf and no true minimum.", "top_above_the_reactants_eV": {"rev-vdW-DF2": 1.36, "r²SCAN+rVV10": 1.43, "optB88-vdW": 1.41, "RPBE": 1.41, "range": "0.07 eV, 5% of their mean size (0.07 eV without RPBE)"}, "reaction_energy_eV": {"rev-vdW-DF2": -0.07, "r²SCAN+rVV10": -0.1, "optB88-vdW": -0.14, "RPBE": 0.07, "range": "0.21 eV, of values near zero (0.07 eV without RPBE)", "signs": "differ, but only by RPBE's"}, "rates": {"about": "By transition-state theory, at kT/h over the highest in free energy of the top and the two sides, with no tunnelling, diffusion or count of equivalent paths. Where two fragments meet, a constant is per site, and is to be multiplied by both coverages. The adsorbate's atoms vibrate harmonically on a rigid slab, with imaginary modes and those under 50 cm⁻¹ raised to that, which understates the entropy of what is loosely bound.", "°C": [200, 300, 400], "forward": {"rev-vdW-DF2_zero_point_change_to_the_top_eV": -0.2, "rev-vdW-DF2_prefactor_over_the_top_at_300_°C_per_s": "1.9e+12", "log10_rate_constant_per_s": {"rev-vdW-DF2": [-0.1, 2.1, 3.7], "r²SCAN+rVV10": [-0.8, 1.5, 3.1], "optB88-vdW": [-0.7, 1.6, 3.3], "RPBE": [-0.6, 1.7, 3.3], "range": [0.7, 0.6, 0.6], "range_without_RPBE": [0.7, 0.6, 0.6]}}, "backward": {"rev-vdW-DF2_zero_point_change_to_the_top_eV": -0.05, "rev-vdW-DF2_prefactor_over_the_top_at_300_°C_per_s": "1.4e+13", "log10_rate_constant_per_s": {"rev-vdW-DF2": [-1.6, 1.0, 2.8], "r²SCAN+rVV10": [-2.6, 0.1, 2.1], "optB88-vdW": [-2.9, 0.0, 1.9], "RPBE": [-0.7, 1.8, 3.5], "range": [2.2, 1.8, 1.6], "range_without_RPBE": [1.3, 1.0, 0.9]}}}, "in_rev-vdW-DF2": {"apart": {"CH3O*": "O to 2 Al", "HCHO*": "C to 1 Al; O to 2 Al", "H*": "H to 1 Al"}, "along_the_path": {"before": {"eV_against_the_top_on_the_structures_mesh": -1.04, "parting_C1–H2_Å": 1.11, "bonded": "O to 1 Al"}, "top": {"eV_against_the_top_on_the_structures_mesh": 0.0, "parting_C1–H2_Å": 1.67, "bonded": "C to 1 Al; H to 2 Al; O to 1 Al"}, "after": {"eV_against_the_top_on_the_structures_mesh": -1.14, "parting_C1–H2_Å": 3.17, "bonded": "C to 1 Al; H to 1 Al; O to 1 Al"}}, "at_the_top": {"bonds_to_the_slab_Å": {"C1–Al(s)": [2.32], "H2–Al(s)": [1.83, 1.95], "O5–Al(s)": [1.8]}, "own_bonds_Å": {"C1–H3": 1.12, "C1–H4": 1.1, "C1–O5": 1.36}, "bader_charge_e": -1.51, "bader_charges_e": {"C1": 0.28, "H2": -0.52, "H3": 0.01, "H4": 0.04, "O5": -1.32}, "work_function_eV": {"clean": 4.22, "with_it": 4.2}, "largest_move_of_a_slab_atom_Å": 0.14, "wavenumbers_cm-1": "1054i 116 172 255 323 461 656 794 917 1128 1156 1249 1415 2758 2980", "structure_Å": "C1 0.00 0.00 2.08; H2 -0.03 -1.48 1.31; H3 0.85 0.72 2.09; H4 -0.02 -0.59 3.01; O5 -1.20 0.54 1.75; Al(s) 0.91 -0.58 0.02; Al(s) -0.66 -2.82 0.04; Al(s) -1.47 1.09 0.06"}}, "run_times": ["a search for a fragment's poses with the learned potential PET-MAD (89 atoms): 149 s on 16 vCPUs (AMD EPYC).", "a search for a step's saddles with the learned potential PET-MAD (89 atoms): 1,452 s on 16 vCPUs (Intel Xeon).", "rev-vdW-DF2 search for a saddle and its ends in our DFT code, with the learned potential PET-MAD choosing the steps, 2 runs (89 atoms): 340 to 2,693 s each on 16 vCPUs (AMD EPYC, Intel Xeon).", "rev-vdW-DF2 relaxation of a slab in our DFT code (84 atoms): 53 s on 16 vCPUs (Intel Xeon).", "rev-vdW-DF2 single point on a slab in our DFT code, with a search for lower electronic states, 3 runs (84 to 89 atoms): 25 to 516 s each on 16 vCPUs (AMD EPYC, Intel Xeon).", "r²SCAN+rVV10 single point on a slab in our DFT code, with a search for lower electronic states, 2 runs (84 to 89 atoms): 214 to 247 s each on 16 vCPUs (Intel Xeon).", "optB88-vdW single point on a slab in our DFT code, with a search for lower electronic states, 2 runs (84 to 89 atoms): 37 to 62 s each on 16 vCPUs (AMD EPYC).", "RPBE single point on a slab in our DFT code, with a search for lower electronic states, 2 runs (84 to 89 atoms): 38 to 58 s each on 16 vCPUs (AMD EPYC, Intel Xeon).", "searches for saddles and their ends with a learned potential, and not DFT (89 atoms): 24 s on one shared H100.", "rev-vdW-DF2 force constants of an adsorbate by finite differences in our DFT code (89 atoms): 381 s on 16 vCPUs (AMD EPYC)."]}